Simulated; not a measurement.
{"formula": "K3NaFeCl6", "space_group": "C2/c", "property": "magnetic ordering temperature, exchange couplings and magnons", "method": {"name": "r²SCAN+U+rVV10 (U = 2.5 eV on Fe) fit to collinear orders' energies, with a classical Monte Carlo", "program": "The DFT code and UppASD 6.0.2", "known_error": "On oxides and fluorides with a U it was mostly too low, and came within a quarter of the measured ordering temperature for 7 of 9 in our first test but only 1 of 11 in a second, where it gave 0.1 to 2 times the measured one, and it was far too high for a ferromagnetic iodide."}, "notes": ["These values belong to the calculated collinear order, which may well not be the real one, and another order would have others.", "The couplings are from the energies of collinear orders, with the relaxed crystal held. 14 runs were made, in cells of up to 44 atoms. The k-meshes have 8 to 16 points.", "The model leaves out anisotropy, which can hold a collinear order against a small gain.", "The Curie–Weiss temperature is much rougher than an ordering temperature, and can have the wrong sign where couplings compete.", "A coupling's neighbours are the number of such pairs that an atom of its first site has, on average.", "With the same couplings, quantum spins S would have mean-field and Curie–Weiss temperatures (S + 1)/S times as large as these classical ones.", "With a U the couplings and magnons may still be too strong. Classical spins order too low, which can hide that in the temperature.", "The remaining notes are on the crystal's structure and ground state.", "The crystal's structure is within 0.1 Å of space group R-3c.", "In our tests on five chlorides and bromides, the gap in r²SCAN with a U was up to 1.5 eV too narrow.", "r²SCAN+U+rVV10 can choose the wrong magnetic order, or give one to a crystal that really has none.", "With a U, an order of the d orbitals can distort a crystal far more than it really does."], "caution": "Some of these results are doubtful; see the notes after them.", "values": {"neel_temperature_K": null, "mean_field_temperature_K": null, "curie_weiss_temperature_K": -1.9, "model_keeps_the_order": false, "magnon_bandwidth_meV": null, "mean_spins_with_what_they_induce_μB": {"Fe": 4.0}, "chief_couplings": [{"pair": "Fe–Fe", "distance_Å": 6.84, "neighbours": 2, "spins": "opposed", "J_meV": -0.07}, {"pair": "Fe–Fe", "distance_Å": 7.2, "neighbours": 2, "spins": "opposed", "J_meV": -0.02}, {"pair": "Fe–Fe", "distance_Å": 7.25, "neighbours": 4, "spins": "opposed", "J_meV": -0.01}, {"pair": "Fe–Fe", "distance_Å": 8.22, "neighbours": 4, "spins": "parallel", "J_meV": -0.04}, {"pair": "Fe–Fe", "distance_Å": 8.28, "neighbours": 2, "spins": "parallel", "J_meV": -0.05}]}, "structure": {"cell": {"a": 11.337, "b": 11.904, "c": 8.281, "beta": 93.09}, "sites": [["K", "4e", 0, 0.1283, 0.25], ["K", "8f", 0.1914, 0.4383, 0.3727], ["Na", "4e", 0, 0.7489, 0.25], ["Fe", "4c", 0.25, 0.25, 0], ["Cl", "8f", 0.0661, 0.3555, 0.0464], ["Cl", "8f", 0.1263, 0.083, 0.9188], ["Cl", "8f", 0.2314, 0.314, 0.7084]], "relaxed_in": "r²SCAN+U+rVV10 (U = 2.5 eV on Fe)", "starting_structure": "a measured one from the Crystallography Open Database"}, "ground_state": {"method": "r²SCAN+U+rVV10", "program": "dft", "energy_above_hull_meV_per_atom": 0, "magnetic_order": "antiferromagnetic", "kind_of_order_is_decided_in_this_method": false}, "notes_on_the_results": {"notes": ["They are fitted to E = −Σ J e·e over pairs of unit vectors, so a positive J favours parallel spins. There are 6 couplings, out to 8.3 Å, which take in those of longer bonds. The fit misses the energies by 0.00 meV per spin, where those energies span 0.38 meV per spin. One of the orders lies 0.17 meV per spin below the calculated order.", "All of one atom's couplings add up to: Fe −0.06 meV. In such a sum each counts as positive where it favours this order. In the model, parallel spins lie 0.21 meV per spin above this order, with the structure held.", "Cooled in UppASD, the model ends in a spiral or canted state, 0.19 meV per spin below this order. In that state the Fe–Fe pairs at 8.22 Å that are parallel in this order have a mean cosine of −0.94, and the Fe–Fe pairs at 8.28 Å that are parallel in this order have a mean cosine of −0.71.", "In a classical Monte Carlo (UppASD) the cooled state orders at 0.82 K, against 1.2 K in mean field. Since that state isn't the collinear order that was calculated, neither of its temperatures is given as a value.", "The remaining notes are on the crystal's structure and ground state.", "The crystal's relaxation began in space group R-3c with 22 atoms in the primitive cell, and didn't keep that symmetry.", "The magnetic order is undecided, since the lowest states are too close to rank with confidence.", "The gap depends on the order: in r²SCAN+U+rVV10 and on the same k-points, another state, with a net moment of 4.0 μB per formula unit, has a gap that is 0.09 eV narrower."]}, "run_times": {"this_property": ["r²SCAN+U+rVV10 single point, 14 runs (spin-polarised): from 16 s to 89 s (both of those: 44 atoms, 8 k-points) on 16 vCPUs (AMD EPYC), summing to 9.2 min.", "UppASD, classical Heisenberg Monte Carlo temperature scan with the model's ground state (2 spins and 14 couplings per cell, supercells of some thousands of spins): 44 s on 16 vCPUs (Intel Xeon).", "Together these used 2.6 vCPU-hours."]}}